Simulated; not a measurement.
{"material": "amorphous Zr₄₄Ta₂₈Mg₁₅Y₁₃ oxide", "family": "amorphous high-κ oxides", "design": {"base": "Zr", "second": "Y", "second_percent": 13, "third": "Mg", "third_percent": 15, "fourth": "Ta", "fourth_percent": 28, "nitrogen": 0}, "nominal_atomic_percent": {"Mg": 5.13, "O": 65.81, "Ta": 9.57, "Y": 4.44, "Zr": 15.04}, "method": "One cell of this glass, which learned potentials quenched from the melt and DFT then relaxed. One cell's values scatter about the glass's. Springs kept the hot anions from pairing. So fast a quench leaves more disorder than a real glass has, and the composition may really crystallise or unmix. VASP then calculated the cells in r²SCAN+rVV10 at one k-point, without spin. A cell counts as relaxed if no force is over 0.15 eV/Å. A learned potential proposes how the ions follow a strain or a field, and directions in which it slides are pinned. That can leave one cell's modulus a fifth too high. The moduli are Voigt's averages, an upper bound. Neighbours are counted within 1.32 times the cation's usual distance to its three nearest anions, and their means are over the cations. The mean bond length averages each kind of bond's median. The formation energy is from the elements' crystals and molecules, whose runs had their own cutoff and k-meshes, with no correction. The electrons' responses are plain r²SCAN's. The spectrum is of independent electrons on a finer mesh, with the empty bands raised by HSE06's shift. Tauc's line is fitted where α is 30,000 to 200,000 per cm, and no gap is given where it ends well below the cells' lowest transitions. The index is at 633 nm, from ε∞ in a finite field, with that spectrum's dispersion.", "check_against_measurements": {"summary": "Against measurements on dense films and bulk glasses of oxides and oxynitrides, this method's mean error, and its root-mean-square error in a change, were: density 1% low and 5% (45 cases); Young's modulus 18% low and 21% (29 cases); index 1% high and 3% (34 cases); dielectric constant κ 3% low and 37% (76 cases); Tauc gap 13% low and 23% (31 cases, and 1 with no value). Over amorphous materials of all sorts, they were 1% high and 2% for 50 bond lengths, and 1% high and 13% for 53 coordination numbers. No formation energy or thermal conductivity was compared.", "properties": {"density": {"bar": "met", "least_change_taken_as_resolved": "12%"}, "Young's modulus": {"bar": "missed, with an error in a change of 21% (23% among films), against a bar of 11% and 64% for predicting no change", "least_change_taken_as_resolved": "26%"}, "refractive index": {"bar": "missed, with an error in a change of 4.1% among films, against a bar of 3.5% and 19% for predicting no change", "least_change_taken_as_resolved": "7%"}, "dielectric constant κ": {"bar": "missed, with an error in a change of 37% (45% among films), against a bar of 15% and 90% for predicting no change", "least_change_taken_as_resolved": "57%"}, "Tauc gap": {"bar": "missed, with an error in a change of 23%, against a bar of 9% and 39% for predicting no change", "least_change_taken_as_resolved": "26%"}, "mean bond length": {"bar": "missed, with an error in a change of 2.7% among films, against a bar of 2% and 22% for predicting no change", "least_change_taken_as_resolved": "4%"}, "mean coordination number": {"bar": "missed, with an error in a change of 13% (15% among films), against a bar of 10% and 69% for predicting no change", "least_change_taken_as_resolved": "17%"}}}, "known_limit": "In the comparison with measurements, five of nine films with much La or Zr had a calculated κ of 1.6 to 1.8 times the measured one, though two of LaLuO₃ had a third too little. So a rise in κ that comes from adding either may not be real.", "atoms_in_the_cell": {"Mg": 5, "O": 66, "Ta": 10, "Y": 4, "Zr": 15}, "density_g_per_cm3": 5.926, "youngs_modulus_gpa": 104.153, "mean_coordination": 5.824, "mean_bond_length_angstrom": 2.084, "formation_energy_ev_per_atom": -3.392, "bulk_modulus_gpa": 94.667, "shear_modulus_gpa": 39.553, "failures": [], "structure_from_the_learned_potential": {"cubic_cell_side_angstrom": 10.994, "positions_angstrom": {"Mg": [[1.245, 4.449, 3.182], [8.192, 6.99, 7.954], [5.582, 7.484, 10.222], [0.933, 0.976, 3.386], [7.216, 9.5, 5.813]], "O": [[2.006, 2.67, 3.195], [5.732, 6.178, 3.138], [2.012, 3.816, 5.698], [2.085, 7.073, 1.59], [2.438, 8.545, 7.893], [6.695, 8.32, 7.446], [10.345, 2.748, 10.861], [8.709, 8.848, 9.515], [7.557, 2.798, 0.042], [7.587, 4.691, 4.386], [2.493, 0.495, 4.712], [8.1, 10.791, 7.152], [10.726, 6.207, 9.694], [2.548, 1.935, 10.973], [2.419, 0.423, 2.119], [2.438, 5.57, 7.879], [0.369, 9.792, 6.319], [5.091, 1.009, 1.296], [4.548, 6.974, 5.976], [8.865, 4.421, 9.297], [4.823, 4.484, 5.405], [4.217, 8.23, 2.723], [4.659, 9.182, 9.262], [5.922, 4.484, 10.143], [1.645, 4.849, 10.586], [10.652, 4.126, 4.389], [6.904, 0.41, 9.707], [7.421, 6.651, 9.934], [4.477, 9.775, 6.438], [10.262, 0.312, 8.454], [1.975, 7.337, 9.96], [7.172, 5.483, 6.741], [0.013, 5.238, 1.812], [3.639, 9.594, 0.401], [10.657, 0.874, 1.745], [9.74, 6.762, 4.058], [9.287, 2.638, 6.443], [4.528, 2.084, 3.498], [3.37, 1.624, 7.037], [6.245, 10.153, 3.963], [10.03, 7.41, 7.171], [6.823, 7.705, 4.856], [9.225, 0.295, 10.766], [8.982, 3.227, 2.373], [2.673, 5.639, 3.789], [8.107, 8.519, 2.253], [4.031, 3.444, 9.051], [6.406, 8.819, 0.472], [0.462, 9.155, 3.515], [0.679, 1.629, 6.311], [6.592, 2.665, 7.771], [7.881, 0.663, 2.114], [1.15, 9.689, 10.971], [3.689, 4.002, 1.599], [4.359, 6.4, 0.267], [1.35, 6.966, 5.911], [10.377, 7.822, 0.811], [4.688, 6.67, 8.661], [2.201, 10.967, 8.94], [6.927, 1.906, 4.866], [1.167, 2.542, 8.86], [10.182, 0.773, 4.3], [4.545, 0.998, 9.607], [8.292, 5.788, 1.212], [9.076, 9.497, 5.063], [10.983, 4.649, 7.479]], "Ta": [[2.952, 1.893, 8.886], [8.58, 10.646, 9.042], [9.108, 1.87, 1.151], [7.689, 4.779, 10.643], [6.171, 5.877, 5.161], [2.562, 9.194, 9.839], [0.679, 6.472, 0.504], [4.847, 8.284, 7.454], [3.333, 2.062, 1.733], [0.074, 3.382, 6.09]], "Y": [[2.296, 9.242, 2.231], [9.539, 10.139, 2.957], [0.443, 0.739, 10.428], [2.373, 10.518, 6.653]], "Zr": [[6.007, 2.439, 9.553], [5.388, 10.503, 10.862], [3.912, 6.019, 2.197], [3.551, 5.361, 9.681], [10.978, 4.109, 9.513], [2.954, 5.667, 5.805], [10.656, 8.102, 5.215], [3.215, 2.254, 5.017], [0.876, 6.934, 7.979], [9.204, 5.147, 3.128], [6.19, 8.304, 3.028], [6.257, 1.0, 3.272], [8.426, 7.864, 0.369], [7.462, 3.306, 6.124], [9.968, 0.239, 6.187]]}}, "structure_relaxed_by_dft": {"cubic_cell_side_angstrom": 10.97, "positions_angstrom": {"Mg": [[1.236, 4.435, 3.157], [8.172, 6.974, 7.934], [5.569, 7.463, 10.199], [0.928, 0.969, 3.384], [7.176, 9.488, 5.812]], "O": [[2.001, 2.664, 3.203], [5.738, 6.164, 3.124], [2.02, 3.803, 5.724], [2.079, 7.07, 1.594], [2.501, 8.516, 7.865], [6.681, 8.292, 7.438], [10.319, 2.75, 10.838], [8.685, 8.808, 9.486], [7.551, 2.791, 0.051], [7.572, 4.668, 4.38], [2.524, 0.453, 4.664], [8.07, 10.769, 7.143], [10.672, 6.201, 9.681], [2.539, 1.947, 10.923], [2.394, 0.443, 2.083], [2.426, 5.558, 7.876], [0.368, 9.768, 6.322], [5.084, 1.063, 1.258], [4.544, 6.959, 5.961], [8.836, 4.385, 9.252], [4.807, 4.481, 5.399], [4.196, 8.206, 2.742], [4.661, 9.151, 9.263], [5.878, 4.462, 10.149], [1.636, 4.852, 10.553], [10.639, 4.122, 4.384], [6.886, 0.402, 9.698], [7.398, 6.627, 9.9], [4.5, 9.764, 6.409], [10.242, 0.314, 8.439], [1.936, 7.344, 9.935], [7.181, 5.464, 6.721], [0.011, 5.219, 1.799], [3.637, 9.582, 0.413], [10.635, 0.861, 1.743], [9.715, 6.75, 4.044], [9.288, 2.605, 6.463], [4.515, 2.088, 3.477], [3.379, 1.604, 7.003], [6.238, 10.146, 3.937], [10.004, 7.395, 7.156], [6.797, 7.696, 4.85], [9.204, 0.282, 10.748], [8.955, 3.208, 2.39], [2.654, 5.615, 3.79], [8.105, 8.5, 2.252], [4.026, 3.423, 9.003], [6.375, 8.775, 0.506], [0.466, 9.155, 3.517], [0.713, 1.601, 6.246], [6.594, 2.66, 7.786], [7.849, 0.651, 2.087], [1.156, 9.676, 10.955], [3.641, 4.015, 1.579], [4.346, 6.394, 0.274], [1.353, 6.971, 5.902], [10.359, 7.823, 0.818], [4.678, 6.641, 8.642], [2.182, 10.931, 8.902], [6.922, 1.906, 4.887], [1.147, 2.53, 8.807], [10.141, 0.791, 4.288], [4.524, 0.963, 9.566], [8.269, 5.771, 1.205], [9.048, 9.486, 5.06], [10.959, 4.659, 7.449]], "Ta": [[2.938, 1.877, 8.85], [8.563, 10.612, 9.024], [9.084, 1.866, 1.144], [7.665, 4.772, 10.605], [6.162, 5.867, 5.136], [2.572, 9.188, 9.813], [0.68, 6.464, 0.5], [4.821, 8.267, 7.438], [3.328, 2.074, 1.716], [0.09, 3.364, 6.074]], "Y": [[2.291, 9.24, 2.24], [9.512, 10.116, 2.95], [0.449, 0.737, 10.418], [2.376, 10.486, 6.606]], "Zr": [[5.977, 2.417, 9.561], [5.388, 10.476, 10.856], [3.89, 6.033, 2.207], [3.564, 5.329, 9.674], [10.947, 4.101, 9.477], [2.949, 5.652, 5.807], [10.632, 8.087, 5.212], [3.2, 2.239, 5.006], [0.873, 6.923, 7.967], [9.175, 5.131, 3.12], [6.181, 8.301, 3.011], [6.259, 1.03, 3.279], [8.416, 7.841, 0.371], [7.469, 3.313, 6.151], [9.936, 0.243, 6.175]]}}, "run_times": ["melt and quench on the learned potential PET-MAD-S 1.6 (with VASP's single points, to correct its pressure), 6 runs (99 to 100 atoms): 5,459 to 7,669 s each on 4 vCPUs (AMD EPYC).", "r²SCAN+rVV10 relaxation in VASP, 6 runs (99 to 100 atoms): 318 to 908 s each on 16 vCPUs (AMD EPYC, Intel Xeon).", "r²SCAN response to a field in VASP, 4 runs (99 to 100 atoms): 1,763 to 2,539 s each on 16 vCPUs (AMD EPYC).", "r²SCAN+rVV10 force constants in VASP, 4 runs (99 to 100 atoms): 457 to 819 s each on 16 vCPUs (AMD EPYC, Intel Xeon).", "r²SCAN+rVV10 elastic constants in VASP, 6 runs (99 to 100 atoms): 689 to 1,576 s each on 16 vCPUs (AMD EPYC).", "HSE06 levels in VASP, 4 runs (99 to 100 atoms): 202 to 326 s each on 16 vCPUs (AMD EPYC).", "r²SCAN optical spectrum in VASP, 4 runs (99 to 100 atoms): 569 to 991 s each on 16 vCPUs (AMD EPYC, Intel Xeon)."]}